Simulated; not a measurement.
{"material": "amorphous P₀.₉Sc₀.₁O₂.₄ on 4H-SiC", "family": "amorphous insulators on GaN and silicon carbide", "design": {"channel": "4H-SiC", "host": "P", "guest": "Sc", "share": 0.1, "nitrogen": 0}, "what": "one cell of amorphous P₀.₉Sc₀.₁O₂.₄", "formula": "Sc3O77P29", "method": "Quenched from the melt with the learned potential PET-MAD, which also gave the vibrations, and relaxed with its cell in r²SCAN (our DFT code). The gap with vibrations is from one snapshot, so its difference from the gap at rest is noisy. A gap is at Γ. It passes over one filled level for every 20 anions, and up to as many empty ones that are spread over fewer than ten atoms. The optical permittivity is from r²SCAN in VASP.", "check_against_measurements": {"summary": "Barriers for holes were compared with 18 photoemission values from three groups, mostly of simple oxides on GaN. A change of insulator within one group's values was 0.63 eV off, against 1.03 eV for predicting no change, but among the metal oxides alone it was hardly better than predicting no change. Barriers for electrons failed the same check (1.6 eV off, no better than no change), and oxynitrides, the interface's own dipole and the other properties are unchecked.", "properties": {"barrier for holes": {"bar": "missed, with an error in a change of 0.63 eV, where 0.5 was allowed and predicting no change gives 1.03", "least_change_taken_as_resolved": "0.65 eV"}}, "failed": {"barrier for electrons": "an error in a change of 1.63 eV, against a bar of 0.50 and 1.60 for predicting no change"}}, "known_limit": "Against 12 measured cases on GaN and SiC, ten of this method's conduction edges were within about 0.8 eV, as often high as low. MgO's was about 3 eV too low, and that of an oxide of Al and Ti 1.5 eV too high. So a change in the barrier for electrons between insulators was no better than predicting none.", "caveats": ["By our own rule, a cell is partly crystallised if its cations' strongest Bragg peak is over half a perfect crystal's. Glassy ones have 0.15 to 0.4 of it, and some lie between.", "The hybrid's gaps of these glasses can miss those of real films by about 2 eV either way. Silica's is 9.9 eV against a measured 8.9 (Afanas'ev and Stesmans, 2000), and MgO's barriers on GaN are 2.3 eV for holes and 0.1 for electrons, against a measured 1.2 and 2.8 (Supardan and colleagues, 2019)."], "quench_ps": 14.1, "partly_crystallised": false, "density_g_cm3": 2.23, "optical_permittivity_zz": 2.221, "gap_ev": {"r2scan": 5.05, "hse06": 6.46, "dielectric_dependent_pbe0": 9.579, "dielectric_dependent_pbe0_with_vibrations": 9.117}, "cations": {"P": {"anions_around": 4.0, "median_bond_angstrom": 1.571}, "Sc": {"anions_around": 5.333, "median_bond_angstrom": 2.072}}, "largest_force_left_ev_angstrom": 0.057, "structure_from_learned_potential": {"lattice_angstrom": [[12.7, 0.0, 0.0], [0.0, 12.7, 0.0], [0.0, 0.0, 12.7]], "sites_fractional": [["P", 0.21, 0.799, 0.1011], ["O", 0.1877, 0.5209, 0.2121], ["O", 0.5451, 0.3294, 0.0969], ["P", 0.2019, 0.6372, 0.2676], ["O", 0.8101, 0.7593, 0.0214], ["O", 0.9907, 0.9595, 0.597], ["O", 0.6108, 0.1755, 0.9706], ["O", 0.5138, 0.4921, 0.2803], ["O", 0.2315, 0.7427, 0.0043], ["O", 0.4382, 0.8063, 0.3265], ["O", 0.8652, 0.9961, 0.3862], ["O", 0.1291, 0.0125, 0.8894], ["O", 0.4376, 0.5977, 0.6294], ["O", 0.3264, 0.6527, 0.2514], ["O", 0.0188, 0.8052, 0.8637], ["P", 0.3928, 0.7588, 0.2337], ["O", 0.3148, 0.4087, 0.3287], ["O", 0.0999, 0.1467, 0.1859], ["P", 0.7856, 0.7834, 0.1434], ["P", 0.1727, 0.0602, 0.7895], ["O", 0.6866, 0.9069, 0.6949], ["P", 0.062, 0.2546, 0.2108], ["P", 0.9479, 0.8405, 0.5663], ["O", 0.638, 0.8145, 0.9286], ["O", 0.5259, 0.2601, 0.3204], ["O", 0.9327, 0.304, 0.6564], ["O", 0.7505, 0.2344, 0.5974], ["O", 0.6068, 0.309, 0.4914], ["P", 0.4654, 0.8494, 0.5779], ["Sc", 0.445, 0.3675, 0.2299], ["O", 0.6348, 0.5868, 0.5963], ["O", 0.7584, 0.0437, 0.0206], ["O", 0.6624, 0.1702, 0.14], ["P", 0.6722, 0.3305, 0.5982], ["P", 0.0113, 0.2801, 0.991], ["O", 0.1453, 0.3322, 0.2621], ["O", 0.9454, 0.9762, 0.0467], ["O", 0.6837, 0.5035, 0.3893], ["O", 0.6612, 0.7798, 0.1502], ["O", 0.7814, 0.2709, 0.8413], ["P", 0.9315, 0.8347, 0.7981], ["P", 0.7385, 0.7631, 0.9189], ["O", 0.5654, 0.9986, 0.0771], ["O", 0.8492, 0.72, 0.2124], ["P", 0.2405, 0.4104, 0.2364], ["P", 0.6053, 0.2261, 0.3995], ["P", 0.9636, 0.0323, 0.6912], ["O", 0.0376, 0.3212, 0.1056], ["O", 0.8319, 0.8635, 0.5294], ["P", 0.592, 0.9618, 0.733], ["O", 0.7962, 0.9074, 0.1559], ["O", 0.7142, 0.2017, 0.3616], ["P", 0.849, 0.0068, 0.1047], ["P", 0.5229, 0.631, 0.5627], ["P", 0.7996, 0.3458, 0.9247], ["O", 0.4882, 0.8961, 0.6898], ["P", 0.7812, 0.9249, 0.4315], ["O", 0.1517, 0.9032, 0.1043], ["O", 0.7496, 0.5226, 0.732], ["O", 0.3578, 0.8296, 0.5501], ["O", 0.477, 0.7162, 0.1492], ["O", 0.3176, 0.8293, 0.1672], ["O", 0.207, 0.179, 0.8117], ["O", 0.7338, 0.3236, 0.0317], ["O", 0.5788, 0.0653, 0.6385], ["O", 0.5548, 0.1219, 0.4518], ["O", 0.967, 0.2587, 0.2811], ["O", 0.6095, 0.6586, 0.2853], ["O", 0.7693, 0.4643, 0.9113], ["O", 0.5707, 0.0118, 0.8336], ["O", 0.018, 0.7861, 0.4968], ["P", 0.2193, 0.2435, 0.9194], ["O", 0.3033, 0.3196, 0.9152], ["O", 0.2037, 0.1663, 0.0089], ["O", 0.856, 0.0898, 0.1876], ["O", 0.1022, 0.312, 0.9184], ["O", 0.1535, 0.7198, 0.1886], ["O", 0.2402, 0.0044, 0.7169], ["O", 0.059, 0.0948, 0.7235], ["O", 0.7129, 0.8595, 0.3677], ["O", 0.3048, 0.374, 0.143], ["O", 0.8342, 0.6089, 0.5682], ["O", 0.9072, 0.193, 0.4876], ["O", 0.8748, 0.1085, 0.6624], ["O", 0.5476, 0.7543, 0.5604], ["O", 0.9291, 0.7927, 0.6807], ["O", 0.9167, 0.5838, 0.8335], ["P", 0.6311, 0.2613, 0.0606], ["P", 0.5936, 0.0309, 0.5254], ["O", 0.9814, 0.1679, 0.9896], ["O", 0.9198, 0.9621, 0.7804], ["O", 0.917, 0.3578, 0.9655], ["O", 0.747, 0.4257, 0.5678], ["P", 0.5935, 0.6755, 0.1632], ["O", 0.6227, 0.5905, 0.0927], ["P", 0.8775, 0.223, 0.5983], ["P", 0.5883, 0.5539, 0.3511], ["Sc", 0.8647, 0.1493, 0.3402], ["P", 0.7495, 0.5447, 0.6076], ["O", 0.5137, 0.5985, 0.443], ["O", 0.7102, 0.0127, 0.4986], ["O", 0.6045, 0.3453, 0.6877], ["O", 0.1628, 0.6381, 0.3739], ["P", 0.6416, 0.0774, 0.0489], ["O", 0.8166, 0.8124, 0.836], ["O", 0.7283, 0.6451, 0.8799], ["Sc", 0.1, 0.0424, 0.0424], ["P", 0.8058, 0.5583, 0.8355], ["O", 0.5242, 0.9356, 0.4988]]}, "structure_after_r2scan": {"lattice_angstrom": [[11.614, 0.361, 1.144], [0.361, 11.305, -0.227], [1.144, -0.227, 12.979]], "sites_fractional": [["P", 0.3506, 0.8557, 0.0406], ["O", 0.1808, 0.6024, 0.2125], ["O", 0.5125, 0.2764, 0.1656], ["P", 0.2102, 0.7377, 0.2106], ["O", 0.8542, 0.7152, 0.9898], ["O", 0.0437, 0.9275, 0.5628], ["O", 0.6238, 0.1006, 0.0474], ["O", 0.4664, 0.5072, 0.3153], ["O", 0.4347, 0.7957, 0.9562], ["O", 0.4646, 0.8695, 0.3252], ["O", 0.823, 0.9949, 0.426], ["O", 0.1966, 0.0571, 0.8228], ["O", 0.3057, 0.5348, 0.5747], ["O", 0.3258, 0.7317, 0.2609], ["O", 0.0527, 0.7578, 0.839], ["P", 0.4357, 0.8104, 0.2342], ["O", 0.2272, 0.4417, 0.342], ["O", 0.1267, 0.2046, 0.128], ["P", 0.8727, 0.7125, 0.1082], ["P", 0.222, 0.1274, 0.7263], ["O", 0.6173, 0.8372, 0.7528], ["P", 0.0392, 0.3011, 0.1767], ["P", 0.9879, 0.799, 0.5491], ["O", 0.6798, 0.8656, 0.9919], ["O", 0.4707, 0.2465, 0.3914], ["O", 0.9088, 0.3157, 0.6532], ["O", 0.7385, 0.1987, 0.606], ["O", 0.551, 0.2612, 0.5569], ["P", 0.3595, 0.8502, 0.6539], ["Sc", 0.3955, 0.3605, 0.2918], ["O", 0.5033, 0.523, 0.6321], ["O", 0.8334, 0.0106, 0.0544], ["O", 0.7241, 0.189, 0.1572], ["P", 0.6296, 0.2891, 0.642], ["P", 0.9894, 0.3215, 0.9706], ["O", 0.0953, 0.4163, 0.2106], ["O", 0.049, 0.9788, 0.0371], ["O", 0.6209, 0.4491, 0.4217], ["O", 0.743, 0.7329, 0.1716], ["O", 0.7802, 0.221, 0.8455], ["P", 0.9726, 0.808, 0.7782], ["P", 0.7584, 0.7743, 0.9315], ["O", 0.6646, 0.9761, 0.2082], ["O", 0.9437, 0.6097, 0.1268], ["P", 0.2105, 0.4685, 0.2325], ["P", 0.5666, 0.2005, 0.444], ["P", 0.0153, 0.0182, 0.6579], ["O", 0.9732, 0.3573, 0.0902], ["O", 0.857, 0.8359, 0.5442], ["P", 0.5334, 0.9408, 0.7711], ["O", 0.9216, 0.8342, 0.1314], ["O", 0.6896, 0.201, 0.3858], ["P", 0.9407, 0.9686, 0.1134], ["P", 0.4088, 0.5961, 0.5816], ["P", 0.76, 0.3294, 0.9094], ["O", 0.4042, 0.9011, 0.7487], ["P", 0.7985, 0.8672, 0.4422], ["O", 0.2836, 0.97, 0.0274], ["O", 0.635, 0.5671, 0.7489], ["O", 0.2373, 0.8704, 0.6478], ["O", 0.5331, 0.7146, 0.1722], ["O", 0.4065, 0.8892, 0.1451], ["O", 0.1857, 0.2636, 0.7566], ["O", 0.6658, 0.3207, 0.0157], ["O", 0.5681, 0.0157, 0.6511], ["O", 0.5448, 0.0633, 0.4681], ["O", 0.9473, 0.2729, 0.2664], ["O", 0.6289, 0.637, 0.3158], ["O", 0.7029, 0.4456, 0.8745], ["O", 0.5111, 0.0353, 0.8517], ["O", 0.0587, 0.7224, 0.469], ["P", 0.2181, 0.3412, 0.8536], ["O", 0.2874, 0.4395, 0.8213], ["O", 0.2467, 0.2527, 0.9311], ["O", 0.9188, 0.036, 0.216], ["O", 0.0815, 0.3961, 0.9075], ["O", 0.2591, 0.7586, 0.092], ["O", 0.3291, 0.1088, 0.6485], ["O", 0.1104, 0.1013, 0.6623], ["O", 0.8244, 0.7756, 0.3596], ["O", 0.319, 0.4152, 0.1614], ["O", 0.695, 0.627, 0.5603], ["O", 0.9247, 0.1958, 0.4781], ["O", 0.903, 0.0895, 0.6471], ["O", 0.4005, 0.714, 0.6508], ["O", 0.9762, 0.7545, 0.6648], ["O", 0.8569, 0.5627, 0.7588], ["P", 0.6224, 0.2322, 0.0983], ["P", 0.5577, 0.9639, 0.545], ["O", 0.0092, 0.1919, 0.9512], ["O", 0.9855, 0.9482, 0.7585], ["O", 0.8695, 0.3779, 0.949], ["O", 0.6896, 0.4084, 0.6067], ["P", 0.6452, 0.6418, 0.1933], ["O", 0.6708, 0.5307, 0.1319], ["P", 0.8772, 0.2165, 0.5935], ["P", 0.553, 0.5441, 0.383], ["Sc", 0.8608, 0.1437, 0.3504], ["P", 0.6376, 0.5412, 0.6274], ["O", 0.4812, 0.6342, 0.473], ["O", 0.6596, 0.8741, 0.4968], ["O", 0.5658, 0.2923, 0.7478], ["O", 0.116, 0.821, 0.2605], ["P", 0.7097, 0.0467, 0.1217], ["O", 0.8373, 0.8145, 0.828], ["O", 0.6944, 0.6637, 0.8989], ["Sc", 0.1762, 0.0969, 0.9806], ["P", 0.737, 0.5608, 0.8119], ["O", 0.4476, 0.8922, 0.552]]}, "run_times": ["r²SCAN and HSE06 on the channel's crystal in our DFT code (8 atoms): 8 s on 16 vCPUs (Intel Xeon).", "melt, quench and vibrations of the glass with PET-MAD, 6 runs (109 atoms): 1,900 to 3,343 s each on 4 vCPUs (AMD EPYC).", "r²SCAN relaxation of the glass in our DFT code, 5 runs (109 atoms): 352 to 1,828 s each on 16 vCPUs (AMD EPYC, Intel Xeon).", "levels of the glass in our DFT code, once with HSE06 and twice with dielectric-dependent PBE0, 5 runs (109 atoms): 217 to 313 s each on 16 vCPUs (AMD EPYC).", "r²SCAN relaxation of the glass in our DFT code, with no result: 1,020 s on 16 vCPUs (AMD EPYC).", "melt and quench of the insulator on the channel with PET-MAD, 10 runs (282 atoms): 973 to 2,030 s each on 16 vCPUs (AMD EPYC, Intel Xeon).", "r²SCAN relaxation of the stack in our DFT code, 10 runs (378 atoms): 335 to 942 s each on 16 vCPUs (AMD EPYC, Intel Xeon)."]}